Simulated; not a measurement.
{"property": "adsorption energy", "adsorbate": "SiH2Cl2", "adsorbate_name": "dichlorosilane", "adsorbate_formula": "H2Cl2Si", "surface": "bare anatase TiO₂(001)", "series": ["Adsorption of the chlorosilanes on bare anatase TiO₂(001), changing the number of Cl", "Adsorption of SiH2Cl2 on bare TiO₂ and SrTiO₃, changing the form and face", "Adsorption of SiH2Cl2 on anatase TiO₂(001), changing how the surface is ended"], "definition": "The energy of the slab with one adsorbate, less those of the relaxed clean slab and the free adsorbate, so that a negative one means binding. It has no zero-point, thermal or spin–orbit term.", "method": "Plane-wave PAW DFT, with a dipole correction and Gaussian smearing of 0.01 eV, extrapolated to none. r²SCAN+rVV10 relaxed the slabs at a cutoff of 570 eV with a shifted 2×2 mesh. rev-vdW-DF2, RPBE-D3, HSE06-D3 and ωB97M-V are self-consistent single points on those structures, at 510 eV (570 for ωB97M-V). D3 is the dftd3 library's, with zero damping for RPBE and Becke–Johnson damping for HSE06. The free adsorbate is in a box, at Γ. The DFT code's cutoffs are the middle of a smooth edge, and its single points have its search for lower electronic states. The slab's runs have no spin, and that with the adsorbate was tested for a magnetic state.", "slab": "The slab was cut from the bulk crystal, with 4 trilayers, of which the lowest 2 are held. Its back is bare and relaxed. Its cell has 72 O and 36 Ti, and one adsorbate on one side, which is 0.78 per nm².", "search": "The learned potential PET-MAD with D3 proposed poses from 80 starts and 48 further moves, and a second search proposed other sites for a product. DFT took a few steps in 12 trials, and went on to relax 4. The search was for the whole molecule, and didn't look for its reactions, whose products may lie much lower. Starts were put in contact, so a barrier may lie between the gas and a structure here.", "known_errors": "Against 25 measured energies of small molecules on bare MgO, TiO₂ and ZnO, r²SCAN+rVV10 passed our check. It missed them by 0.12 eV on average (20% of their mean), always binding too strongly, and changes between like cases by 0.08 eV (23%). The other methods' errors in the energies were 9% in rev-vdW-DF2, 17% in RPBE-D3, 24% in HSE06-D3 and 19% in ωB97M-V. None of those adsorbates had Cl or Si, so this case counts as unchecked. In 76 adsorptions of molecules on silicon and, less often, its oxide and nitride, mostly weak ones, the mean differences from our values corrected to CCSD(T) were 8% (0.05 eV) for r²SCAN+rVV10, 10% for rev-vdW-DF2, 12% for ωB97M-V, 15% for RPBE-D3 and 17% for HSE06-D3. In 70 random cases, two searches that were at least as thorough as this one differed by over 0.05 eV in five (by up to 1.2 eV, or about 50%), and in a sixth only one of them found a minimum with the molecule whole. So a lower structure is missed in a few per cent or more. In 25 cases, 1.3 to 2 times the area moved the energy by 0.02 eV on average (1%), and 0.19 at most. In 27 cases on nine crystalline faces, a slab half as thick again moved it by 0.01 eV on average (1%) and 0.08 at most, but on rutile TiO₂(110) the thickness moved it by up to 0.3 eV (12%).", "notes": ["This slab is the plain cut, which leaves out any reconstruction of the real clean face. An adsorbate can open its strained Ti–O–Ti bridges.", "The energies here count from a higher, metastable form."], "doubts": ["Some of these results are doubtful; see the notes after them."], "adsorption_energy_eV": {"r²SCAN+rVV10": -2.0, "rev-vdW-DF2": -1.63, "RPBE-D3": -1.42, "HSE06-D3": -2.21, "ωB97M-V": -1.9}, "agreement": "The 5 functionals agree on the sign. They span 0.79 eV, or 40% of r²SCAN+rVV10's value.", "lower_product_from_another_start": {"about": "So in r²SCAN+rVV10 the whole adsorbate is at best metastable. The barrier to this wasn't calculated and may be high, and other products may lie lower.", "binding": "It is split into ClH2Si (bonded to the surface's O and Ti) and Cl (bonded to the surface's Ti). Within the adsorbate 1 Si–Cl bond opened. Within the slab 1 Ti–O bond opened.", "energy_from_the_same_zero_eV": {"r²SCAN+rVV10": -2.68, "rev-vdW-DF2": -2.29, "RPBE-D3": -2.11, "HSE06-D3": -2.9, "ωB97M-V": -2.68}}, "in_r²SCAN+rVV10": {"geometry": {"about": "A bond here is a distance within 0.4 Å of the sum of two covalent radii, or 0.3 Å with H.", "binding": "1 of its Cl is bonded to 1 Ti of the surface; its Si is bonded to 1 O of the surface; 1 of its H is bonded to 1 Ti of the surface.", "bonds_to_the_surface": {"adsorbate Cl (which had bonds to 1 Si) to surface Ti (which had bonds to 5 O)": {"ang": [2.41], "bond_index_ICOBI": [0.54]}, "adsorbate Si (which had bonds to 2 Cl and 2 H) to surface O (which had bonds to 2 Ti)": {"ang": [1.64], "bond_index_ICOBI": [0.8]}, "adsorbate H (which had bonds to 1 Si) to surface Ti (which had bonds to 5 O)": {"ang": [1.93], "bond_index_ICOBI": [0.24]}}, "height_of_its_lowest_Si_over_the_outermost_O_ang": 1.72, "its_most_changed_bonds_free_and_adsorbed_ang": {"Si–Cl": [[2.04, 2.41], [2.04, 2.064]], "Si–H": [[1.473, 1.587], [1.473, 1.471]]}, "largest_move_in_the_slab_but_for_H_ang": {"Ti": 0.33}, "shortest_distance_to_its_periodic_images_ang": 7.41}, "parts_of_the_energy_eV": {"straining_the_slab": 1.31, "straining_the_adsorbate": 2.7, "joining_the_two_in_those_shapes": -6.01}, "rVV10's_term_within_the_whole_eV": -0.33, "bader_charges_e": {"net_on_the_adsorbate's_atoms": 0.2, "at_its_closest_bonds_before_and_after": {"adsorbate Cl (which had bonds to 1 Si)": [-0.78, -0.68], "adsorbate Si (which had bonds to 2 Cl and 2 H)": [2.91, 2.99], "surface O (which had bonds to 2 Ti)": [-1.1, -1.48], "adsorbate H (which had bonds to 1 Si)": [-0.68, -0.67]}}, "dipole_of_the_free_adsorbate_debye": 1.12, "shift_of_the_vacuum_level_on_adsorption_eV": 0.51, "vibrations": {"about": "Harmonic and unscaled. The slab is fixed but for atoms bonded to the adsorbate (unless 6.5 or more times as heavy as their partner), so some modes are partly the slab's. The zero-point change is with all of it fixed. The adsorbed list has only modes with over 12% of their kinetic energy on the adsorbate, so it may lack the Si–O stretching against the surface, in which mostly the slab's lighter atom moves. Modes against the surface are rough, and those under 100 cm⁻¹ aren't listed.", "free_per_cm": [2277, 2264, 956, 874, 713, 596, 584, 522, 186], "adsorbed_per_cm": [2256, 1773, 1363, 943, 889, 748, 663, 513, 484, 400, 343, 302, 265, 208, 177, 169, 107], "change_of_zero_point_energy_on_adsorption_eV": 0.05}, "structure": {"about": "In Å, from the slab's nearest atom, with z along the outward normal.", "cell_ang": [[11.325, 0.0, 0.0], [0.0, 11.325, 0.0], [0.0, 0.0, 29.0]], "adsorbate": ["Si 0.06 0.31 1.60", "H 1.27 0.26 2.43", "H 0.19 1.86 1.30", "Cl -1.71 0.57 2.64", "Cl -0.03 -2.08 1.88"], "nearest_atoms_of_the_slab": ["O 0.00 0.00 0.00", "Ti 0.01 1.94 -0.61", "O -0.01 3.73 -0.15", "Ti 0.00 -2.30 -0.52", "O 1.88 1.84 -1.00", "O 0.00 -4.03 -0.25", "O -1.87 1.83 -0.99", "O -1.86 -2.00 -0.97", "O 1.85 -1.99 -0.97", "O -3.77 -0.08 -0.14", "O 3.75 -0.06 -0.11", "O 0.00 1.71 -2.57"]}}, "orbital_levels_from_the_vacuum_eV": {"about": "A thin slab's edges differ from a thick crystal's, and may be those of either face. An empty level within 1.2 eV of the vacuum is left out.", "r²SCAN+rVV10": {"clean_slab_over_the_whole_zone": {"highest_filled": -6.82, "lowest_empty": -4.43}, "free_adsorbate": {"highest_filled": -8.08}, "clean_slab_on_the_mesh": {"highest_filled": -6.86, "lowest_empty": -4.22}, "with_the_adsorbate_on_the_mesh": {"highest_filled": -7.37, "lowest_empty": -4.75, "shares_of_those_on_the_adsorbate": [0.09, 0.0]}}, "HSE06": {"clean_slab_over_the_whole_zone": {"highest_filled": -7.5, "lowest_empty": -3.97}, "free_adsorbate": {"highest_filled": -8.72}, "clean_slab_on_the_mesh": {"highest_filled": -7.55, "lowest_empty": -3.75}, "with_the_adsorbate_on_the_mesh": {"highest_filled": -8.02, "lowest_empty": -4.3, "shares_of_those_on_the_adsorbate": [0.46, 0.0]}}}, "notes_on_the_results": {"doubts": ["It counts as whole, but has 1 Si–Cl bond stretched by over 18%, and so has gone part of the way to a reaction."]}, "runs_below": "They are those on the slab with its adsorbate, and any that ran out of memory. The references' had like inputs, and are left out with their warnings. The first steps were stopped after six on purpose, which the DFT code can call a failure.", "run_times": ["search for poses with the learned potential PET-MAD-S 1.6.0 and D3 (113 atoms): 993 s on 16 vCPUs (Intel Xeon).", "r²SCAN+rVV10 first steps from several poses in the DFT code, 4 runs (113 atoms): 565 to 1,631 s each on 8 vCPUs (Intel Xeon).", "r²SCAN+rVV10 relaxation, 4 runs (113 atoms): 185 to 1,308 s each on 8 vCPUs (AMD EPYC, Intel Xeon).", "relaxations with a learned potential, and not DFT (113 atoms): 21 s on one shared H100.", "r²SCAN+rVV10 forces at displaced structures, for vibrations, in the DFT code (113 atoms): 3,723 s on 8 vCPUs (Intel Xeon).", "r²SCAN+rVV10 single point, 2 runs (113 atoms): 250 to 760 s each on 16 vCPUs (AMD EPYC, Intel Xeon).", "rev-vdW-DF2 and RPBE single points, 2 runs (113 atoms): 125 to 228 s each on 8 vCPUs (Intel Xeon).", "HSE06 single point, 2 runs (113 atoms): 1,099 to 1,370 s each on 16 vCPUs (AMD EPYC, Intel Xeon).", "run in the DFT code that needed more memory, 2 runs: 2,188 to 4,012 s each on 16 vCPUs (AMD EPYC, Intel Xeon).", "ωB97M-V single point, 2 runs (113 atoms): 1,712 to 2,221 s each on 32 vCPUs (AMD EPYC)."]}